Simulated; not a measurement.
{"formula": "AgCl", "space_group": "Fm-3m", "property": "the thermal expansion, the Grüneisen parameter, and the volume and bulk modulus when warm", "method": {"name": "quasi-harmonic phonons, starting from the crystal as relaxed in r²SCAN", "program": "The DFT code; the learned potential PET-OMAD; the learned potential PET-MAD; the learned potential PET-OMat", "settings": {"functional": "r2SCAN", "axes": false}, "run_in": "r²SCAN", "by_quantity": ["bulk modulus: r²SCAN, Reuss's bound at 300 K", "Grüneisen parameter, linear thermal expansion: r²SCAN, quasi-harmonic to first order, at 300 K", "heat capacity: r²SCAN, quasi-harmonic to first order, at constant pressure, with the electrons' part, if any, at 300 K"], "in_general": "Phonons at a few wavevectors are calculated with the crystal pulled and pushed, after relaxing it in the chosen functional. Grüneisen's relation gives the expansion, at the volume of 0 K. Further anharmonicity and magnetic disorder are left out. For 50 simple crystals at 300 K, PBEsol and r²SCAN were typically 5–10% off measurement, and one time in ten a quarter off (Adachi, 2009; Corruccini and Gniewek, 1961; others). The DFT code gives the forces and stresses. Our own scripts take the compliance and the phonons by finite differences, and sum over the modes. Learned potentials, on structures that they relaxed, usually guide the choice of wavevectors and swelling.", "caveats": ["Learned potentials only chose its wavevectors and screened its stability.", "Here the full approximation takes each frequency as a straight line in the strain. In our test on seven cubic crystals, a fifth to a third of its rise over the first-order value came from that simplification.", "This first-order formula was chosen here over the full quasi-harmonic one because it matched measured expansions better, and this crystal may have been among those compared."]}, "caution": "Some of these results are doubtful; see the notes after them.", "structure": {"cell": {"a": 5.545}, "sites": [["Ag", "4a", 0, 0, 0], ["Cl", "4b", 0.5, 0.5, 0.5]], "relaxed_in": "r²SCAN", "starting_structure": "a measured one from the Crystallography Open Database"}, "values": {"mean_linear_thermal_expansion_at_300_K_by_r²SCAN_in_10⁻⁶/K": 27.9, "mean_linear_thermal_expansion_from_300_to_1000_K_by_r²SCAN_in_10⁻⁶/K": null, "mean_Grüneisen_parameter_at_300_K_by_r²SCAN": 2.18, "thermal_pressure_coefficient_at_300_K_by_r²SCAN_in_MPa/K": 4.11, "Reuss_bulk_modulus_at_300_K_by_r²SCAN_in_GPa": "44.7 (and 50.5 at 0 K without vibrations)", "heat_capacity_at_constant_pressure_at_300_K_by_r²SCAN_in_J/(K·mol_of_atoms)": 25.7, "volume_at_300_K_with_vibrations_by_r²SCAN_in_Å³_per_atom": "21.89 (and 21.32 without them)", "mean_linear_thermal_expansion_at_300_K_in_the_full_quasi-harmonic_approximation_by_r²SCAN_in_10⁻⁶/K": null, "share_of_the_positive_part_of_the_expansion_at_300_K_that_modes_with_a_negative_Grüneisen_parameter_cancel_by_r²SCAN_in_%": 6}, "notes_on_the_results": {"notes": ["Thermal expansion, quasi-harmonic to first order, in the DFT code with r²SCAN. The phonons are frozen waves at 12 special wavevectors, in supercells of up to 12 atoms, with the crystal pulled and pushed by up to 0.8%. The wavevectors were chosen by the learned potentials PET-OMAD and PET-MAD, which give 23.7 and 17.0 × 10⁻⁶/K for the mean coefficient, on structures that the potentials relaxed and DFT didn't. To judge by them, this set may miss the mean coefficient by 0.9 × 10⁻⁶/K.", "At 300 K the mean linear coefficient is 27.9 × 10⁻⁶/K. The mean coefficient is 23.0 at 100 K, 27.0 at 200 K, 28.2 at 400 K and 28.4 at 500 K. By 700 K its mean length has changed by over 1.7%, beyond which this first-order theory isn't trusted. At face value, and if the crystal stays solid, it gives 28.5 at 700 K, 28.6 at 1000 K, 28.6 at 1300 K and an average of 28.4 from 300 to 1000 K, which isn't counted as a result. The modes and the stiffness are kept as at 0 K, so a real crystal's coefficient usually rises further when hot.", "At 300 K the coefficient is the mean Grüneisen parameter, 2.18, times the heat capacity, 1.89 J/(K cm³), over three times the bulk modulus, 49.0 GPa by Reuss's bound, all at the volume that zero-point motion gives at 0 K. The first two multiply to the thermal pressure coefficient, by which the pressure rises at fixed volume: 4.11 MPa/K. The full quasi-harmonic approximation, which lets the crystal soften as it swells, gives 38.4 × 10⁻⁶/K, which differs by over 15%, and so isn't counted as a result. In our test on alkali halides it was, in PBEsol, 30 to 60% above measurement, and in r²SCAN 10 to 25%, while the first-order value was within 10% in both. Here the full approximation takes each frequency as a straight line in the strain. In our test on seven cubic crystals, a fifth to a third of its rise over the first-order value came from that simplification.", "The lowest third of the modes, at 43 cm⁻¹ on average and with 85% of their kinetic energy on Ag, have a Grüneisen parameter of 1.03, and add 4.5 × 10⁻⁶/K to the mean coefficient. For the middle third (88 cm⁻¹, 55% on Ag) those are 3.05 and 13.1, and for the highest (161 cm⁻¹, 91% on Cl) 2.47 and 10.3. In our test, a finer set of wavevectors typically moved such a parameter by under 0.1, but by up to 0.4, and a frequency by up to 6%. Modes with a negative Grüneisen parameter cancel 6% of what the rest adds.", "Zero-point motion changes the static crystal's volume by +0.67%, and warming to 300 K by a further +1.99%, which makes 21.89 Å³ per atom. That takes the bulk modulus from the static crystal's 50.5 GPa to 44.7. The heat capacity at 300 K is 24.4 J/(K·mol of atoms) at constant volume, and 25.7 at constant pressure.", "The calculated modes' frequencies follow, in cm⁻¹ at the volume of 0 K, with each one's Grüneisen parameter under an even pressure in brackets. At q = (1/6, 1/6, 1/6), which stands for 3.7% of the zone: 2 × 24 (4.14), 52 (1.70), 2 × 106 (4.05), 182 (1.53). At L, which stands for 1.9% of the zone: 2 × 62 (3.20), 2 × 64 (7.69), 98 (1.63), 194 (1.66). At q = (1/3, 0, 0), which stands for 3.7% of the zone: 2 × 18 (−2.63), 64 (3.10), 2 × 123 (3.51), 168 (1.46). At q = (1/2, 1/6, 1/6), which stands for 11.1% of the zone: 31 (0.48), 43 (1.67), 82 (2.14), 108 (3.86), 122 (3.56), 179 (1.73). At q = (2/3, 1/3, 1/3), which stands for 14.8% of the zone: 45 (2.68), 58 (2.48), 83 (1.10), 101 (4.30), 112 (3.90), 189 (1.80). At q = (1/2, 1/2, 1/6), which stands for 11.1% of the zone: 42 (0.53), 59 (4.24), 70 (6.10), 90 (1.87), 130 (3.20), 185 (1.76). At q = (1/3, 1/3, 0), which stands for 7.4% of the zone: 26 (−2.03), 43 (6.17), 76 (2.15), 81 (5.06), 133 (3.25), 178 (1.57). At q = (5/6, 1/6, 1/6), which stands for 11.1% of the zone: 36 (−0.40), 49 (1.05), 60 (0.28), 136 (3.18), 150 (2.81), 180 (2.23). At X, which stands for 1.9% of the zone: 2 × 32 (−2.05), 51 (−0.36), 2 × 149 (2.90), 184 (2.36). At q = (2/3, 1/3, 0), which stands for 14.8% of the zone: 35 (−1.51), 58 (2.70), 72 (1.39), 109 (3.94), 151 (2.87), 176 (1.92). At q = (5/6, 1/2, 1/6), which stands for 11.1% of the zone: 45 (0.22), 50 (0.74), 78 (1.99), 115 (3.43), 152 (2.81), 180 (2.11). At q = (1, 1/3, 0), which stands for 7.4% of the zone: 39 (−1.29), 48 (−0.60), 64 (2.04), 139 (2.67), 159 (2.72), 176 (2.46). Here q is in the reciprocal axes of the conventional cell.", "In DFT the crystal is stable at the wavevectors that were calculated, near the volume that zero-point motion gives it, and hasn't been tested elsewhere. It is stable throughout the zone in the learned potentials PET-OMAD, PET-MAD and PET-OMat, on structures that the potentials relaxed and DFT didn't. Left out are defects, melting and other changes of phase, and any anharmonicity beyond the modes' shift with strain."], "on_the_method": {"caveats": ["The full quasi-harmonic approximation, which lets the crystal soften as it swells and here, as a simplification, takes each frequency as a straight line in the strain, gives 38.4 × 10⁻⁶/K, which differs by over 15%, and so isn't counted as a result. In our test on alkali halides it was, in PBEsol, 30 to 60% above measurement, and in r²SCAN 10 to 25%, while the first-order value was within 10% in both.", "For the middle third (88 cm⁻¹, 55% on Ag) those are 3.05 and 13.1, and for the highest (161 cm⁻¹, 91% on Cl) 2.47 and 10.3. In our test, a finer set of wavevectors typically moved such a parameter by under 0.1, but by up to 0.4, and a frequency by up to 6%."]}}, "run_times": {"this_calculation": ["The learned potential PET-OMAD, relaxation, and quasi-harmonic phonons in supercells (2-atom unit cell): 24 s on 4 vCPUs (AMD EPYC).", "The learned potential PET-MAD, relaxation, and quasi-harmonic phonons in supercells (2-atom unit cell): 42 s on 4 vCPUs (AMD EPYC).", "The learned potential PET-OMat, relaxation, and quasi-harmonic phonons in supercells (2-atom unit cell): 25 s on 4 vCPUs (AMD EPYC).", "r²SCAN single point, 36 runs: from 2 s (2 atoms, 8×8×8 k-mesh) to 2.9 min (12 atoms, 96 k-points) on 4 vCPUs (Intel Xeon), summing to 28 min.", "r²SCAN single point, 8 runs (12 atoms): from 13 s (108 k-points) to 46 s (100 k-points) on 16 vCPUs (Intel Xeon), summing to 3.4 min.", "Together these used 2.9 vCPU-hours."]}}